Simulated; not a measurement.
{"formula": "MnPd", "space_group": "P4/mmm", "property": "relaxed structure and ground state", "method": {"name": "BLYP", "program": "dft", "in_general": "The crystal is relaxed with density functional theory in a plane-wave PAW code, using BLYP, a GGA functional, with spin. DFT starts from a learned potential's guess (PET-MAD or PET-OMat) where that lies near the starting structure, and from the starting structure too where the guess goes far. A few collinear magnetic orders are tried wherever a moment survives, and the relaxation keeps the starting symmetry unless such an order lowers it. All this is at 0 K, for perfectly ordered crystals, without zero-point energy, spin–orbit coupling, a Hubbard U or long-range dispersion forces."}, "structure": {"cell": {"a": 2.87, "c": 3.738}, "sites": [["Mn", "1a", 0, 0, 0], ["Pd", "1d", 0.5, 0.5, 0.5]], "relaxed_in": "BLYP", "starting_structure": "a calculated one from the Materials Project", "before_relaxation": {"space_group": "Pm-3m", "cell": {"a": 3.11}, "sites": [["Mn", "1a", 0, 0, 0], ["Pd", "1b", 0.5, 0.5, 0.5]]}}, "values": {"volume_Å3_per_atom": 15.4, "density_g_per_cm3": 8.7, "formation_energy_eV_per_atom": -0.289, "band_gap_eV": 0.0, "magnetic_order": "antiferromagnetic", "net_spin_moment_μB_per_formula_unit": 0.0, "largest_atomic_spin_moment_μB": 3.82}, "measured": ["Measured at an unlisted temperature: a = 2.877 Å and c = 3.585 Å (Philosophical Magazine, Serie 8 16, 1063, 1967; COD 1522067). The relaxed volume is 3.8% larger."], "notes_on_the_results": {"notes": ["Relaxed MnPd: space group P4/mmm, 2 atoms in the primitive cell, 15.40 Å³ per atom, 8.70 g/cm³", "The crystal began in space group Pm-3m with 2 atoms in the primitive cell, and lost some of that symmetry.", "Neighbours: Mn has 8 Pd at 2.76 Å and 4 Mn at 2.87 Å [cuboctahedron]. Pd has 8 Mn at 2.76 Å and 4 Pd at 2.87 Å [cuboctahedron].", "Formation energy: −0.289 eV per atom, from α-Mn (space group I-43m, taken as ferrimagnetic, unlike the real metal) and fcc Pd (space group Fm-3m, ferromagnetic in BLYP, unlike the real metal).", "Magnetism: antiferromagnetic, with no net moment. Spins are opposed in all of the Mn–Mn pairs at 2.87 Å and in none at 3.74 Å. The spins form alternating (110) layers, 2.0 Å apart. The moments within atomic spheres, whose radii are about 0.4 of each atom's shortest bond and so grow with it, are Mn ±3.82 μB.", "This is the lowest state found from seven collinear starts. On the structure relaxed from parallel spins, rougher runs with fewer k-points give the states these energies in meV per Mn, by the share of Mn–Mn pairs that are opposed: all at 3.18 Å, −45; 1/3 at 3.18 Å, −29; half at 3.18 Å, −19.5; this order (2/3 at 3.18 Å), −17.8; parallel, 0. With each relaxed and with the full k-points, this state lies 196 meV per Mn below parallel spins. The order that is lowest in the list was relaxed too, and ended clearly higher. The list leaves out further states, from +0.8 up.", "This order ends lower than in the list, after a relaxation that strains the crystal by up to 16.3%.", "Band gap (BLYP): none, so it is a metal. Its electrons could fill whole bands, but these overlap the next by at least 1.07 eV. The density of states at the Fermi level, averaged over about 0.1 eV, is 0.23 per eV per atom."]}, "run_times": {"this_calculation": ["BLYP single point, 10 runs (spin-polarised): from 1 s (2 atoms, 500 k-points) to 8 s (4 atoms, 1,024 k-points, light settings) on 4 vCPUs, summing to 48 s.", "BLYP relaxation, 5 runs (spin-polarised): from 8 s (4 atoms, 588 k-points, 2 steps) to 35 s (4 atoms, 588 k-points, 10 steps) on 4 vCPUs (Intel Xeon), summing to 1.7 min.", "BLYP relaxation (4 atoms, 3,328 k-points, spin-polarised, 5 steps): 56 s on 16 vCPUs (AMD EPYC).", "BLYP single point with band energies (4 atoms, 3,328 k-points, bands at 295 k-points, spin-polarised): 20 s on 4 vCPUs (Intel Xeon).", "Together these used 26 vCPU-minutes."]}}